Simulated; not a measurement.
{"formula": "MgInGa4", "space_group": "Immm", "property": "electric field gradients and quadrupole couplings", "method": {"name": "r²SCAN", "program": "dft", "known_error": "In our tests on 74 crystals, 83 quadrupole couplings of various elements lay typically 10% from the measured ones, and within 25% four times in five, though small ones can be far off."}, "notes": ["The gradients are for atoms at rest. Vzz is the tensor's principal value of largest size. A coupling is the size of eQVzz/h, for the isotope's tabulated quadrupole moment Q (Stone, IAEA, INDC(NDS)-0833, 2021).", "Spin–orbit coupling is left out, which can move the gradients at and beside In. In our tests it moved some heavy elements' by next to nothing, and Bi's in Bi₂Se₃ by over half."], "caution": "Some of these results are doubtful; see the notes after them.", "values": {"sites": {"Mg": {"Vzz_1e21_V_per_m2": -0.96, "asymmetry": 0.22, "isotope": "25Mg", "quadrupole_coupling_size_MHz": 4.6, "highest_NQR_line_MHz": 1.37}, "In": {"Vzz_1e21_V_per_m2": -9.67, "asymmetry": 0.44, "isotope": "115In", "quadrupole_coupling_size_MHz": 181, "highest_NQR_line_MHz": 29.6}, "Ga": {"Vzz_1e21_V_per_m2": 5.5, "asymmetry": 0.84, "Vzz_axis": "at 89° to its shortest bond (to Ga)", "isotope": "69Ga", "quadrupole_coupling_size_MHz": 22.7, "highest_NQR_line_MHz": 12.6}}}, "structure": {"cell": {"a": 4.245, "b": 7.243, "c": 7.912}, "sites": [["Mg", "2a", 0, 0, 0], ["In", "2d", 0.5, 0, 0.5], ["Ga", "8l", 0, 0.3056, 0.3268]], "relaxed_in": "r²SCAN", "starting_structure": "a calculated one from the Alexandria database"}, "ground_state": {"method": "r²SCAN", "program": "dft", "energy_above_hull_meV_per_atom": 83, "magnetic_order": "none"}, "notes_on_the_results": {"notes": ["By Löwdin's projections, Ga's p orbital along the axis of Vzz holds 0.65 electrons, and the two across it 0.81 each on average. These counts move charge from anions to cations, so they compare only between sites with like neighbours, and to about 0.03 electron. In our tests an imbalance of under 0.2 electron followed the gradient poorly.", "At Mg and In, a coarser mesh of k-points may change the gradient by up to a quarter, or by 0.04 × 10²¹ V/m² where it is small.", "Where the asymmetry is near 1, Vzz's sign and axis say little."]}, "run_times": {"this_property": ["r²SCAN single point with electric field gradients, 2 runs (6 atoms): 10 s (1,728 k-points) and 16 s (4,320 k-points) on 16 vCPUs (AMD EPYC).", "r²SCAN single point (6 atoms, 720 k-points): 21 s on 4 vCPUs (AMD EPYC).", "Together these used 8.3 vCPU-minutes."]}}